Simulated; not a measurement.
{"formula": "Ca3GaN3", "space_group": "P6_3/m", "property": "Seebeck coefficient against doping and temperature", "of": {"carriers": "electrons"}, "method": {"name": "Boltzmann equation at a constant relaxation time, on HSE06's bands with spin–orbit coupling, as our own script fitted them to its levels and r²SCAN's", "program": "The DFT code and BoltzTraP2 26.3.1", "known_error": "In our only tests with gaps over 1 eV in r²SCAN, on three oxides and TiCoSb, whose gaps reach 2.2 eV, it fell short of all 14 measured coefficients, typically by a third."}, "notes": ["BoltzTraP2 interpolated the bands from 70 k-points that symmetry leaves distinct, and misses further points near the edges by about 3 meV.", "Each mass is that of one parabolic band with as many electrons and the same conductivity or Seebeck coefficient.", "The values without an axis are for grains of all orientations side by side.", "While one sign of carrier conducts, the coefficient depends on how the relaxation time changes with energy, and not on its length. The second set of values has scattering in proportion to the density of states, which in doped crystals missed measurements by more, nearly always falling short, and sometimes had the wrong sign.", "The highest power factor is sought among the dopings of 10¹⁷ to 10²¹ per cm³ that give the coefficient the carriers' own sign, and leave the Fermi level within 0.5 eV of the gap.", "Doping only moves the Fermi level in the static crystal's bands, which is crude at 10²¹ per cm³. Phonon drag and polarons are left out, and whether the crystal can be so doped or so heated isn't calculated.", "The remaining notes are on the crystal's structure and ground state.", "The gap in r²SCAN is typically 20 to 30% too narrow, by our tests."], "caution": "Some of these results are doubtful; see the notes after them.", "structure": {"cell": {"a": 7.157, "c": 5.05}, "sites": [["Ca", "6h", 0.3515, 0.069, 0.25], ["Ga", "2c", "1/3", "2/3", 0.25], ["N", "6h", 0.0832, 0.6934, 0.25]], "relaxed_in": "r²SCAN", "starting_structure": "a calculated one from the Materials Project"}, "values": {"net_doping_per_cm3": [1e+18, 1e+19, 1e+20, 1e+21], "seebeck_coefficient_microvolt_per_K": {"300 K": [-326, -146, -40, null], "600 K": [-417, -226, -78, null], "900 K": [-472, -278, -112, null]}, "seebeck_coefficient_with_scattering_by_density_of_states_microvolt_per_K": {"300 K": [-275, -106, -20, null], "600 K": [-364, -176, -42, null], "900 K": [-416, -223, -65, null]}, "seebeck_coefficient_by_axis_microvolt_per_K": {"a": {"300 K": [-326, -146, -40, null], "600 K": [-417, -226, -79, null], "900 K": [-472, -278, -113, null]}, "c": {"300 K": [-325, -146, -39, null], "600 K": [-416, -225, -76, null], "900 K": [-470, -276, -109, null]}}, "conductivity_over_relaxation_time_1e18_per_ohm_m_s": {"300 K": [0.1, 1.0, 8.7, null], "600 K": [0.097, 0.96, 8.5, null], "900 K": [0.092, 0.91, 8.2, null]}, "conductivity_over_relaxation_time_by_axis_1e18_per_ohm_m_s": {"a": {"300 K": [0.12, 1.1, 9.8, null], "600 K": [0.11, 1.1, 9.6, null], "900 K": [0.1, 1.0, 9.3, null]}, "c": {"300 K": [0.076, 0.74, 6.3, null], "600 K": [0.071, 0.7, 6.2, null], "900 K": [0.067, 0.66, 5.9, null]}}, "fermi_level_above_the_conduction_band_bottom_eV": {"300 K": [-0.03, 0.05, 0.26, null], "600 K": [-0.12, 0.01, 0.25, null], "900 K": [-0.23, -0.04, 0.23, null]}, "conductivity_mass_in_electron_masses": {"300 K": [0.27, 0.28, 0.33, null], "600 K": [0.29, 0.29, 0.33, null], "900 K": [0.31, 0.31, 0.35, null]}, "seebeck_mass_in_electron_masses": {"300 K": [0.27, 0.27, 0.29, null], "600 K": [0.28, 0.28, 0.29, null], "900 K": [0.28, 0.28, 0.3, null]}, "highest_power_factor_over_relaxation_time_1e10_W_per_m_K2_s": {"300 K": 2.1, "600 K": 5.9, "900 K": 10}, "doping_at_that_power_factor_per_cm3": {"300 K": 1e+19, "600 K": 4e+19, "900 K": 7e+19}, "seebeck_coefficient_at_that_power_factor_microvolt_per_K": {"300 K": -136, "600 K": -134, "900 K": -137}, "gap_of_these_bands_eV": 1.86}, "ground_state": {"method": "r²SCAN", "program": "dft", "energy_above_hull_meV_per_atom": 0, "magnetic_order": "none"}, "notes_on_the_results": {"notes": ["The bands are r²SCAN's, corrected by a fit to HSE06's own levels at 39 k-points. Near the edges the fit misses a point that is left out of it by about 3 meV, on average.", "The bands have a gap of 1.86 eV, against a gap of 1.30 eV in r²SCAN with spin–orbit coupling.", "Within 0.3 eV of their bottom, the conduction bands have minima at Γ (one valley).", "A null Seebeck coefficient at one doping is where the Fermi level would lie over 0.5 eV beyond the gap, which wasn't calculated.", "The remaining notes are on the crystal's structure and ground state.", "Learned potentials relaxed some other structures of this formula and put them higher, and DFT didn't calculate them, so one may still be lower."]}, "run_times": {"this_property": ["r²SCAN+SOC single point with band energies, 5 runs (14 atoms, 80 k-points): from 6 s (bands at 4 k-points) to 22 s (bands at 74 k-points) on 16 vCPUs (AMD EPYC), summing to 56 s.", "Gaussian-process model of a hybrid's correction to the bands, 3 runs: 1 to 2 s each on 4 vCPUs (AMD EPYC), summing to 4 s.", "HSE06+SOC single point with band energies, 3 runs (14 atoms, 36 k-points, light settings): from 1.8 min (bands at 9 k-points) to 2.3 min (bands at 12 k-points) on 16 vCPUs (AMD EPYC), summing to 6.0 min.", "BoltzTraP2, band interpolation and Boltzmann transport (14 atoms, 13 bands, 70 irreducible k-points): 6 s on 4 vCPUs (AMD EPYC).", "BoltzTraP2, band interpolation and search for valleys (14 atoms, 13 bands, 70 irreducible k-points): 3 s on 4 vCPUs (AMD EPYC).", "Together these used 1.9 vCPU-hours."]}}